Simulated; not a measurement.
{"formula": "BiFeIrO6", "space_group": "P-31c", "property": "Mössbauer parameters", "of": {"nucleus": "193Ir"}, "method": {"name": "r²SCAN", "program": "dft", "known_error": "These runs use the DFT code's usual PAW data, as the ground state did."}, "notes": ["The hyperfine field rests on the calculated magnetic order, leaves out its orbital and dipolar parts, which can be as large, and isn't given as a value. It has hardly been tested at this nucleus, and may be several times off.", "Spin–orbit coupling is left out, which can move the gradients at and beside Bi and Ir. In our tests it moved some heavy elements' by next to nothing, and Bi's in Bi₂Se₃ by over half.", "The gradients are those of the magnetic state, whose order, uneven filling of the orbitals or slight distortion can give a site a gradient or an asymmetry that the structure's symmetry forbids.", "The gradient at Ir depends on how its open d shell is filled, which spin–orbit coupling, left out here, can change. In our tests on four salts of Fe with nearly degenerate d orbitals, the splittings were mostly 1.6 to 3 times too large.", "The remaining notes are on the crystal's structure and ground state.", "The magnetic orders were compared without spin–orbit coupling, which is strong on Ir, and can change which is lowest.", "r²SCAN+U can choose the wrong magnetic order, or give one to a crystal that really has none."], "caution": "The crystal's structure or ground state is in some doubt; see the notes after the results.", "structure": {"cell": {"a": 5.345, "c": 8.453}, "sites": [["Bi", "2c", "1/3", "2/3", 0.25], ["Fe", "2b", 0, 0, 0], ["Ir", "2d", "2/3", "1/3", 0.25], ["O", "12i", 0.0318, 0.3501, 0.6242]], "relaxed_in": "r²SCAN+U (U = 2.5 eV on Fe)", "starting_structure": "a calculated one from the Alexandria database"}, "values": {"sites": {"Ir": {"isomer_shift_mm_per_s": -0.28, "quadrupole_splitting_mm_per_s": 2.34, "Vzz_1e21_V_per_m2": 15.2, "asymmetry": 0, "Vzz_axis": "along c", "contact_hyperfine_field_T": null}}}, "ground_state": {"method": "r²SCAN+U", "program": "dft", "energy_above_hull_meV_per_atom": 122, "magnetic_order": "ferrimagnetic", "kind_of_order_is_decided_in_this_method": false}, "notes_on_the_results": {"notes": ["The parameters are for atoms at rest. Velocities are for the γ ray of 73 keV. They are calculated without the U, on the structure and in the magnetic order that r²SCAN+U gave. The splitting has the sign of eQVzz, for the ground level's tabulated quadrupole moment Q of +751 mb (Stone, IAEA, INDC(NDS)-0833, 2021).", "At Ir the calculation gives a contact hyperfine field of −25.7 T, counted as positive along the crystal's net spin moment.", "By Löwdin's projections in the DFT code, Ir's d orbitals hold 6.85 electrons, and dxy + dx²−y² − (dxz + dyz)/2 − dz² is +0.08, with z along the axis of Vzz. These counts move charge from anions to cations, so they compare only between sites with like neighbours, and to about 0.03 electron. A positive imbalance makes Vzz more positive, but uneven p orbitals, which aren't counted, often outweigh it.", "The isomer shift is against Ir metal, from the density at the nucleus by a straight line that is fitted to the measured shifts of 7 sites. So few sites make the known error itself unsure, and five of them are complex ions, which we calculated in salts of our own choice.", "The remaining notes are on the crystal's structure and ground state.", "The magnetic order is undecided, since the lowest states are too close to rank with confidence.", "The Ir ions lie on a symmetry axis and, by a rough count from the net moment, may have their d level partly filled. Uniform strains that split it led to no clearly lower state, but no run started from a Jahn–Teller distortion that alternates from ion to ion. So r²SCAN+U could have missed a gap that needs such a distortion, or an order of the orbitals or charges.", "The electrons with a U may settle in several states, and this is the lowest that a search found in this cell.", "The crystal comes out as a metal with its U, which suits insulators: a U favours moments, and an order of charges or orbitals that would open a gap can be missed.", "Spin–orbit coupling takes the ground state's density of states at the Fermi level from 0.25 to 0.36 per eV per atom."]}, "run_times": {"this_property": ["r²SCAN single point with electric field gradients (18 atoms, 1,152 k-points, spin-polarised): 85 s on 16 vCPUs (Intel Xeon).", "r²SCAN single point with electric field gradients on a coarser k-mesh as a check (18 atoms, 486 k-points, spin-polarised): 2.0 min on 4 vCPUs (Intel Xeon).", "r²SCAN single point (18 atoms, 48 k-points, spin-polarised): 17 s on 4 vCPUs (AMD EPYC).", "r²SCAN single point, 2 runs (18 atoms, 486 k-points, spin-polarised): 46 to 55 s each on 16 vCPUs (AMD EPYC).", "Together these used 59 vCPU-minutes."]}}